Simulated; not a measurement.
{"material": "amorphous As₃₂Ge₂₄Te₄₄", "nominal_atomic_percent": {"As": 32.0, "Ge": 24.0, "Te": 44.0}, "how_its_cells_were_made": "A learned potential (a NEP) cooled 6 melts of about 100 atoms (starting temperature 1200 K) at 0.7 K/ps, under 0.3 GPa, and another, PET-MAD, annealed them. VASP, in r²SCAN+rVV10 without spin, then relaxed each glass's atoms and volume at 0 K. The melts were cooled under a load, which was chosen to bring six trial glasses near their measured densities. So fast a quench leaves more disorder than a real glass has, and the composition may really crystallise or unmix.", "cell": "Number 2 of 6. One cell's values scatter about the glass's.", "atoms_in_the_cell": {"As": 32, "Ge": 24, "Te": 44}, "structure": {"method": "A learned potential's quench, last relaxed in r²SCAN+rVV10 by our DFT code.", "cubic_cell_side_angstrom": 14.446, "positions_angstrom": {"As": [[1.89, 11.79, 12.92], [12.67, 3.6, 4.27], [12.5, 13.07, 12.21], [6.4, 11.68, 10.1], [5.23, 2.24, 6.67], [9.04, 2.41, 11.34], [0.21, 6.28, 14.13], [8.1, 9.53, 12.39], [11.48, 0.24, 2.03], [13.97, 4.05, 6.38], [8.63, 8.06, 1.51], [11.19, 9.88, 11.8], [4.33, 4.57, 9.68], [3.44, 13.45, 11.95], [1.66, 6.04, 12.12], [9.69, 14.27, 0.34], [3.93, 12.19, 9.8], [11.48, 6.95, 6.21], [14.35, 14.33, 13.24], [12.71, 2.31, 1.22], [4.73, 5.86, 7.63], [4.52, 14.28, 8.57], [0.85, 3.83, 11.47], [12.88, 1.97, 13.23], [3.64, 4.09, 6.27], [8.94, 7.54, 13.56], [1.57, 0.57, 11.4], [7.75, 0.28, 11.02], [5.43, 1.15, 10.45], [11.37, 8.06, 13.38], [13.39, 10.78, 12.32], [6.06, 2.97, 8.92]], "Ge": [[4.63, 14.07, 0.24], [13.99, 5.43, 3.21], [4.28, 0.76, 3.84], [6.05, 9.4, 6.84], [10.29, 13.71, 6.35], [1.45, 12.38, 2.94], [6.19, 8.3, 1.06], [7.58, 4.88, 0.27], [8.37, 6.38, 10.83], [14.08, 9.17, 2.0], [8.0, 0.81, 1.86], [9.15, 7.36, 7.04], [6.6, 13.05, 8.03], [1.16, 14.37, 6.2], [11.13, 11.79, 3.03], [9.88, 3.49, 6.9], [9.6, 11.32, 13.2], [10.32, 1.8, 13.42], [12.73, 11.1, 6.61], [12.88, 13.64, 9.87], [2.7, 7.65, 2.88], [6.72, 9.38, 9.2], [0.24, 10.58, 10.15], [6.76, 4.7, 3.36]], "Te": [[7.17, 4.13, 12.09], [7.35, 7.85, 5.16], [0.81, 12.92, 9.01], [5.87, 10.07, 13.64], [1.14, 4.5, 1.34], [6.95, 11.65, 5.89], [11.06, 9.9, 5.01], [10.66, 3.85, 0.59], [0.67, 6.25, 5.4], [12.32, 1.07, 6.82], [9.76, 1.25, 3.78], [3.23, 12.95, 5.07], [8.2, 5.24, 8.22], [13.67, 12.93, 4.91], [12.36, 7.2, 2.2], [7.38, 2.92, 5.28], [2.49, 9.73, 11.31], [2.58, 7.28, 8.22], [12.31, 1.7, 9.52], [6.96, 13.54, 13.3], [9.11, 10.65, 1.43], [9.32, 9.07, 8.99], [11.15, 12.17, 8.54], [6.27, 2.71, 1.34], [3.43, 9.56, 6.82], [13.98, 9.2, 7.95], [8.43, 0.47, 7.9], [1.09, 1.89, 4.28], [13.13, 11.41, 1.19], [5.12, 6.04, 0.27], [3.34, 11.54, 0.7], [4.88, 9.23, 3.09], [12.15, 5.06, 8.03], [2.58, 2.52, 12.91], [1.12, 9.68, 4.08], [11.87, 5.97, 11.8], [10.44, 5.09, 4.61], [4.16, 4.8, 3.82], [2.3, 0.85, 1.95], [5.85, 7.39, 10.64], [1.58, 8.48, 0.33], [14.13, 7.18, 10.8], [1.89, 3.67, 9.05], [6.12, 13.47, 2.54]]}}, "density": {"method": "The volume that VASP's r²SCAN+rVV10 gave after the learned potential's quench.", "known_error": "It was about 4% under the measured density in 32 chalcogenide glasses and films.", "g_per_cm3": 5.37}, "thermal_conductivity": {"method": "Calculated by the harmonic theory of Allen and Feldman, in r²SCAN+rVV10 without spin, by our plane-wave PAW DFT code. That relaxed the cell's atoms again at its volume, to 0.003 eV/Å, and found its force constants by perturbation theory, at 300 eV and Γ. They were interpolated to 4×4×4 wavevectors, with the long-ranged forces of the Born charges. A mode's diffusivity sums its couplings to the others by the heat flux, and we gave that sum's delta function a Gaussian's standard deviation of 0.36 meV, which is four spacings of the lower half of the modes. The modes have Bose–Einstein statistics, and the structure is frozen at every temperature. Anharmonicity, the long free paths of sound waves, any electrons' heat and a film's interfaces are left out.", "known_error": "It usually reads low, and it failed its check on changes. For about 35 chalcogenide glasses and films at room temperature, it gave a median of about 0.75 of the measured value, and 0.6 to 1.15 for eight in ten. Most bulk selenides read about 0.7, as did Ge₂Sb₂Te₅, the best-measured film, while one laboratory's films and two Te-rich glasses mostly read high. It followed the changes among bulk Ge–Ga–Se glasses, but among like tellurides it did worse than assuming none. Other temperatures are unchecked, and many such glasses soften or crystallise below 600 K.", "at_300_k_w_per_m_k": 0.147, "along_x_y_and_z_at_300_k_w_per_m_k": [0.145, 0.148, 0.147], "by_temperature_w_per_m_k": {"100 K": 0.136, "150 K": 0.142, "200 K": 0.145, "250 K": 0.146, "300 K": 0.147, "400 K": 0.147, "500 K": 0.148, "600 K": 0.148}}, "dielectric_response": {"method": "Perturbation theory in r²SCAN+rVV10 by our DFT code, on one shifted k-point, with the ions' part from the harmonic modes at Γ. One soft mode can dominate that part in a cell.", "known_error": "These weren't checked against measurements, and defect levels in a quenched cell's gap can inflate them. In 99 chalcogenide cells the electronic constant was a median 6% above that of a method in VASP, and the static one 9%. In this cell, the program warned that the k-points may be too few for this response.", "electronic_dielectric_constant": 17.1, "static_dielectric_constant": 25.9, "mean_born_charges_e": {"As": 0.28, "Ge": 2.1, "Te": -1.35}}, "run_times": ["r²SCAN+rVV10 relaxation, perturbation theory with a field and Allen–Feldman sums in our DFT code (100 atoms): 1,087 s on 16 vCPUs (AMD EPYC)."]}